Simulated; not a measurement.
{"material": "amorphous Zn₅₈Ga₂₂W₂₀ oxide", "nominal_atomic_percent": {"Ga": 8.76, "O": 60.16, "W": 7.97, "Zn": 23.11}, "how_its_cells_were_made": "The learned potential PET-MAD-S 1.6 cooled 6 melts of about 100 atoms (starting temperature 3100 to 4300 K) at 69 to 95 K/ps, with its pressure corrected to DFT's, to 45% of their starting temperature, and then to 300 K in a few ps. VASP, in r²SCAN+rVV10 without spin, then relaxed each glass's atoms and volume at 0 K. Springs kept the hot anions from pairing. So fast a quench leaves more disorder than a real glass has, and the composition may really crystallise or unmix.", "cell": "Number 3 of 6. One cell's values scatter about the glass's.", "atoms_in_the_cell": {"Ga": 8, "O": 59, "W": 8, "Zn": 23}, "structure": {"method": "A learned potential's quench, last relaxed in r²SCAN+rVV10 by our DFT code.", "cubic_cell_side_angstrom": 10.873, "positions_angstrom": {"Ga": [[3.2, 4.05, 10.57], [9.24, 1.67, 9.05], [10.81, 4.85, 4.77], [7.95, 5.42, 3.79], [3.92, 1.43, 0.34], [0.69, 1.87, 6.13], [6.57, 7.35, 5.61], [10.46, 7.5, 8.17]], "O": [[3.39, 8.58, 9.92], [0.02, 2.35, 9.6], [7.37, 1.75, 8.74], [2.44, 4.63, 9.01], [1.19, 7.35, 9.07], [0.07, 2.01, 2.15], [10.45, 3.15, 5.35], [6.49, 4.31, 9.7], [6.87, 1.91, 1.06], [4.71, 3.06, 0.09], [0.95, 10.53, 8.33], [1.27, 9.9, 2.72], [6.19, 4.79, 1.7], [5.18, 0.07, 0.39], [9.76, 8.52, 1.04], [2.2, 2.46, 4.96], [6.35, 5.79, 4.6], [5.82, 7.54, 1.91], [6.48, 10.55, 3.77], [9.77, 1.38, 7.31], [7.34, 7.01, 7.22], [8.98, 0.49, 10.4], [7.44, 9.64, 1.31], [6.52, 9.83, 9.0], [2.93, 3.75, 2.65], [7.43, 7.33, 10.52], [4.76, 3.43, 6.98], [1.38, 7.48, 1.45], [8.45, 6.58, 2.33], [9.5, 9.85, 3.38], [10.72, 8.35, 6.56], [7.85, 8.28, 4.58], [8.59, 3.91, 0.35], [3.28, 1.12, 2.16], [8.53, 1.24, 4.52], [0.03, 7.56, 3.78], [1.75, 2.1, 7.65], [2.19, 2.43, 0.02], [0.93, 0.01, 10.79], [7.46, 3.81, 6.56], [4.99, 2.77, 4.14], [3.27, 5.63, 0.68], [9.42, 8.86, 8.88], [3.44, 9.9, 7.28], [3.3, 0.76, 9.48], [3.49, 0.13, 4.58], [9.22, 5.75, 5.19], [3.34, 6.27, 3.45], [5.61, 0.55, 6.44], [9.98, 5.72, 8.19], [1.43, 5.59, 5.64], [8.51, 3.89, 3.06], [0.4, 4.93, 0.36], [0.41, 0.2, 5.51], [2.52, 8.41, 5.2], [0.23, 4.97, 3.01], [8.25, 10.17, 6.29], [5.3, 8.68, 5.53], [4.13, 6.26, 6.18]], "W": [[3.36, 2.35, 3.6], [2.82, 6.65, 5.12], [0.2, 8.49, 2.31], [6.82, 3.66, 0.47], [1.51, 1.08, 9.32], [8.14, 10.29, 4.44], [4.46, 10.22, 5.89], [7.47, 7.85, 1.32]], "Zn": [[7.08, 0.38, 10.43], [9.58, 7.68, 5.25], [6.26, 3.25, 8.11], [7.11, 0.17, 7.62], [9.67, 4.98, 1.65], [10.06, 9.82, 10.43], [9.63, 2.4, 3.38], [0.58, 5.17, 9.31], [1.29, 0.69, 1.72], [5.71, 4.14, 5.5], [1.67, 10.06, 4.66], [1.71, 5.34, 1.94], [8.68, 2.46, 6.08], [3.06, 3.58, 7.57], [4.83, 9.62, 9.83], [4.68, 5.96, 2.02], [10.23, 10.21, 6.99], [2.2, 8.92, 8.47], [2.44, 7.12, 10.59], [0.2, 3.02, 0.57], [8.43, 5.37, 7.14], [6.19, 0.24, 2.01], [7.57, 8.21, 8.72]]}}, "density": {"method": "The volume that VASP's r²SCAN+rVV10 gave after the learned potential's quench.", "known_error": "It was 4% from the measured density (root mean square) in 45 oxide glasses and dense films.", "g_per_cm3": 5.78}, "thermal_conductivity": {"method": "Calculated by the harmonic theory of Allen and Feldman, in r²SCAN+rVV10 without spin, by our plane-wave PAW DFT code. That relaxed the cell's atoms again at its volume, to 0.003 eV/Å, and found its force constants by perturbation theory, at 500 eV and Γ. They were interpolated to 4×4×4 wavevectors, with the long-ranged forces of the Born charges. A mode's diffusivity sums its couplings to the others by the heat flux, and we gave that sum's delta function a Gaussian's standard deviation of 0.99 meV, which is four spacings of the lower half of the modes. The modes have Bose–Einstein statistics, and the structure is frozen at every temperature. Anharmonicity, the long free paths of sound waves, any electrons' heat and a film's interfaces are left out.", "known_error": "It usually reads low, and it failed its check on films. For about 55 bulk oxide glasses at room temperature, it gave a median 0.8 of the measured value, and 0.65 to 1.1 for eight in ten. About a quarter of those were measured as diffusivities, which we multiplied by our own heat capacities. For 19 oxide and nitride films the median was 0.8 too, but that range was 0.5 to 1.6, and it predicted the changes between one laboratory's films no better than assuming none. In–Zn and In–Ga–Zn oxides read 0.45 to 0.75, and no oxide of Hf or Zr could be checked. Other temperatures are nearly unchecked, and the cold values can be much lower still, as Si₃N₄'s was at 100 K.", "at_300_k_w_per_m_k": 0.622, "along_x_y_and_z_at_300_k_w_per_m_k": [0.652, 0.637, 0.576], "by_temperature_w_per_m_k": {"100 K": 0.386, "150 K": 0.487, "200 K": 0.55, "250 K": 0.592, "300 K": 0.622, "400 K": 0.659, "500 K": 0.68, "600 K": 0.693}}, "dielectric_response": {"method": "Perturbation theory in r²SCAN+rVV10 by our DFT code, on a shifted 2×2×2 mesh, with the ions' part from the harmonic modes at Γ. One soft mode can dominate that part in a cell.", "known_error": "These weren't themselves checked against measurements. In 356 oxide cells both constants were a median 2% above those of a method in VASP, whose static constant erred by about 25% against measured oxides. That one was 1.6 to 1.8 times too high for five of nine films with much La or Zr, and only 0.4 to 0.6 of the four highest measured constants, those of Nb₂O₅, SrTa₂O₆, LaLuO₃ and a bismuth borate.", "electronic_dielectric_constant": 3.75, "static_dielectric_constant": 12.6, "mean_born_charges_e": {"Ga": 2.96, "O": -1.92, "W": 4.87, "Zn": 2.2}}, "run_times": ["r²SCAN+rVV10 relaxation, perturbation theory with a field and Allen–Feldman sums in our DFT code (98 atoms): 585 s on 16 vCPUs (AMD EPYC)."]}